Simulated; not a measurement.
{"formula": "ScTiAg4", "space_group": "P4/mmm", "property": "relaxed structure and formation energy", "method": {"name": "r²SCAN", "program": "dft", "known_error": "On alloys and other crystals with few anions or none in our tests, it missed measured formation enthalpies by 0.05 eV per atom and volumes by 1.5% on average. Its competing phases and elements may have used any of our builds. Put on one zero, their energies agreed within 0.13 meV per atom in nine of ten, but about one magnetic run in fifty ended in another state."}, "notes": ["A learned potential took the relaxation's first steps, and DFT finished it. No distortion of lower symmetry was looked for, except any that an order of spins or orbitals brings, so the crystal may be unstable against one.", "The hull is built from a list of measured and predicted phases of these elements, in the same method. Most of those were relaxed by a learned potential and then loosely by DFT, which in a few left the potential's cell as it was.", "In our tests the cohesive energies of 22 transition metals missed by 0.4 eV per atom on average, and a compound carries its elements' errors in proportion.", "The states at the Fermi level are averaged over about 0.1 eV.", "A label such as Ag1 counts that element's sites, in the structure's order.", "The formation energy is relative to hcp Sc (ferromagnetic in r²SCAN, unlike the real metal; the moments lower that metal by about 40 meV per Sc atom), ω-Ti (lower in r²SCAN than its usual form) and fcc Ag.", "Our list of phases has no other structure of this formula, so none was compared.", "r²SCAN can give a metal moments that are too large, or that the real one lacks, and can choose the wrong order."], "values": {"formation_energy_eV_per_atom": -0.118, "energy_above_hull_meV_per_atom": 51, "cohesive_energy_eV_per_atom": 3.48, "band_gap_eV": 0.0, "states_at_fermi_level_per_eV_per_atom": 0.35, "unenhanced_sommerfeld_coefficient_mJ_per_K2_per_mol_of_atoms": 0.83, "density_g_per_cm3": 8.19, "volume_Å3_per_atom": 17.73, "magnetic_order": "antiferromagnetic", "kind_of_order_is_decided_in_this_method": true, "net_moment_μB_per_formula_unit": 0.0, "dimensions_of_bonding": 3, "is_polar": false, "nearest_neighbours_Å": {"Ti–Ag": 2.84, "Ag–Ag": 2.85, "Sc–Ag": 2.89}, "neighbours": {"Sc": "10 Ag (8 at 2.89 and 2 at 2.99 Å) and 4 Sc at 3.46 Å", "Ti": "10 Ag (8 at 2.84 and 2 at 2.91 Å) and 4 Ti at 3.46 Å", "Ag1": "4 Ti at 2.84 Å, 5 Ag (4 at 2.85 and 1 at 2.88 Å) and 1 Sc at 2.99 Å", "Ag2": "5 Ag (4 at 2.85 and 1 at 3.05 Å), 4 Sc at 2.89 Å and 1 Ti at 2.91 Å"}, "lowest_mixture_of_other_formulas": [{"formula": "ScAg4", "space_group": "I4/m", "share_of_atoms": 0.417, "formation_energy_eV_per_atom": -0.187, "structure_is_from": "the Materials Project"}, {"formula": "TiAg", "space_group": "P4/nmm", "share_of_atoms": 0.333, "formation_energy_eV_per_atom": -0.054, "structure_is_from": "the Materials Project"}, {"formula": "ScAg2", "space_group": "I4/mmm", "share_of_atoms": 0.25, "formation_energy_eV_per_atom": -0.292, "structure_is_from": "the Materials Project"}], "energy_above_that_mixture_meV_per_atom": 51}, "structure": {"cell": {"a": 3.464, "c": 8.865}, "sites": [["Sc", "1a", 0, 0, 0], ["Ti", "1d", 0.5, 0.5, 0.5], ["Ag", "2g", 0, 0, 0.3374], ["Ag", "2h", 0.5, 0.5, 0.1721]], "relaxed_in": "r²SCAN", "before_relaxation": {"source": "a calculated one from the Open Quantum Materials Database", "space_group": "P4/mmm", "cell": {"a": 3.485, "c": 8.857}, "sites": [["Sc", "1a", 0, 0, 0], ["Ti", "1d", 0.5, 0.5, 0.5], ["Ag", "2g", 0, 0, 0.3389], ["Ag", "2h", 0.5, 0.5, 0.1718]]}}, "run_times": {"relaxation_and_ground_state": ["The learned potential PET-MAD, first guess at the structure, which DFT may not use (6 atoms): 11 s on 4 vCPUs (AMD EPYC).", "r²SCAN single point, 13 runs: from 6 s (6 atoms, 294 k-points, light settings) to 33 s (12 atoms, 144 k-points, spin-polarised, light settings) on 4 vCPUs (AMD EPYC), summing to 3.4 min.", "r²SCAN single point, 5 runs (spin-polarised): from 13 s (24 atoms, 98 k-points, light settings) to 34 s (24 atoms, 196 k-points) on 16 vCPUs (AMD EPYC), summing to 1.9 min.", "r²SCAN relaxation (6 atoms, 384 k-points, spin-polarised, 5 steps): 10 s on 16 vCPUs (AMD EPYC).", "r²SCAN single point with band energies (12 atoms, 392 k-points, bands at 130 k-points, spin-polarised): 25 s on 16 vCPUs (AMD EPYC).", "Together these used 54 vCPU-minutes."]}}